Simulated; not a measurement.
{"formula": "HfSe2", "space_group": "P-3m1", "property": "phonon spectrum", "method": {"name": "harmonic phonons by finite displacements in r²SCAN+rVV10", "program": "The DFT code for the forces and phonopy 4.13 for the interpolation, with our own scripts for the force constants and sums", "known_error": "In our tests of r²SCAN on insulators without moments, the highest optical frequency at Γ, without any longitudinal shift, was typically 1.3% from the measured one (91 crystals) and the entropy at 298 K 1.2% (62), with nine in ten within about 6 and 4%, but one soft polar mode was 30% too low."}, "notes": ["The force constants are from frozen waves at 8 distinct wavevectors, on a superlattice that is at least 12 Å across.", "The LO–TO splitting is from Born charges and ε∞ found by perturbation theory with r²SCAN.", "The optical frequencies at Γ are without the shift of the longitudinal modes.", "The sums over the modes are given whether or not the crystal survives to each temperature, and leave out anharmonicity and thermal expansion.", "An instability between the calculated wavevectors could be missed, as could a weak one to a uniform strain.", "The Debye temperature is that of a Debye spectrum with the same mean frequency, and can lie far from the usual one, which rests on the sound waves.", "The dispersion's lines are in the reciprocal axes of the conventional cell, and run from Γ up to the wave that doubles the primitive cell. A point with * is interpolated, which is least sure for the lowest branches, and can make a real mode imaginary. At ζ = 0 the longitudinal modes have their shift for that direction.", "The values leave out spin–orbit coupling.", "The remaining notes are on the crystal's structure and ground state.", "With spin–orbit coupling a gap in r²SCAN+rVV10 is usually too narrow, so it needn't be nearer the real one than the gap without."], "caution": "Some of these results are doubtful; see the notes after them.", "structure": {"cell": {"a": 3.752, "c": 6.207}, "sites": [["Hf", "1a", 0, 0, 0], ["Se", "2d", "1/3", "2/3", 0.2511]], "relaxed_in": "r²SCAN+rVV10", "starting_structure": "a calculated one from the Materials Project"}, "values": {"has_imaginary_modes": false, "highest_frequency_cm-1": 233, "optical_frequencies_at_gamma_cm-1": [106, 106, 153, 153, 203, 221], "highest_longitudinal_frequency_at_gamma_cm-1": 231, "frequencies_at_zone_boundary_cm-1": {"A": [21, 21, 39, 109, 109, 152, 152, 197, 233], "L": [56, 72, 117, 125, 151, 174, 174, 201, 211], "M": [58, 73, 120, 126, 149, 174, 174, 199, 215]}, "dispersion_cm-1": {"(ζ, 0, 0)": {"ζ = 0": [0, 0, 0, 106, 153, 153, 203, 207, 221], "ζ = 1/8*": [20, 34, 55, 112, 152, 157, 198, 210, 215], "ζ = 1/4": [40, 54, 92, 122, 151, 164, 191, 196, 218], "ζ = 3/8*": [55, 67, 112, 125, 151, 171, 178, 195, 219], "ζ = 1/2": [58, 73, 120, 126, 149, 174, 174, 199, 215]}, "(ζ, ζ, 0)": {"ζ = 0": [0, 0, 0, 106, 153, 153, 203, 207, 221], "ζ = 1/6*": [44, 65, 98, 136, 152, 166, 191, 194, 212], "ζ = 1/4": [55, 90, 117, 154, 157, 167, 190, 193, 206], "ζ = 1/3*": [56, 114, 114, 161, 161, 163, 198, 199, 199], "ζ = 1/2": [58, 73, 120, 126, 149, 174, 174, 199, 215]}, "(0, 0, ζ)": {"ζ = 0": [0, 0, 0, 106, 106, 153, 153, 203, 231], "ζ = 1/8*": [8, 8, 15, 107, 107, 153, 153, 202, 231], "ζ = 1/4*": [15, 15, 28, 108, 108, 153, 153, 200, 232], "ζ = 3/8*": [19, 19, 36, 109, 109, 152, 152, 198, 233], "ζ = 1/2": [21, 21, 39, 109, 109, 152, 152, 197, 233]}}, "density_of_states": {"bin_width_cm-1": 20, "percent_of_modes": [0, 3, 12, 6, 5, 10, 6, 16, 13, 18, 12, 1]}, "mean_frequency_cm-1": 141, "mean_frequency_by_element_cm-1": {"Hf": 108, "Se": 157}, "debye_temperature_of_the_mean_frequency_K": 270, "widest_gap_cm-1": 0, "zero_point_energy_meV_per_atom": 26.2, "vibrational_free_energy_meV_per_atom": {"50 K": 25, "100 K": 20, "200 K": -3, "298 K": -37, "600 K": -185, "1000 K": -441}, "vibrational_entropy_J_per_K_mol_atoms": {"50 K": 5.1, "100 K": 14.3, "200 K": 28.5, "298 K": 37.9, "600 K": 54.9, "1000 K": 67.6}, "isochoric_heat_capacity_J_per_K_mol_atoms": {"50 K": 8.8, "100 K": 17.6, "200 K": 22.7, "298 K": 23.9, "600 K": 24.7, "1000 K": 24.8}, "isochoric_specific_heat_at_298_K_J_per_g_K": 0.213, "mean_on_site_force_constant_N_per_m": {"Hf": 161, "Se": 124}, "rms_displacement_along_one_axis_at_298_K_Å": {"Hf": 0.096, "Se": 0.091}, "rms_displacement_along_one_axis_at_0_K_Å": {"Hf": 0.035, "Se": 0.04}, "rms_displacement_by_axis_at_298_K_Å": {"Hf": {"c": 0.119, "perpendicular to c": 0.081}, "Se": {"c": 0.098, "perpendicular to c": 0.088}}}, "ground_state": {"method": "r²SCAN+rVV10", "program": "dft", "energy_above_hull_meV_per_atom": 0, "magnetic_order": "none"}, "notes_on_the_results": {"notes": ["The zone's boundary is listed only where a wave doubles the cell. The softest mode there has 56% of its kinetic energy on Hf and 44% on Se, and moves the atoms mostly perpendicular to c.", "The spectrum has no gap wider than 6 cm⁻¹.", "The displacements are rough, since they rest on long waves that slide layers, chains or molecules past one another.", "The remaining notes are on the crystal's structure and ground state.", "At its size, the gap in r²SCAN+rVV10 is typically 20 to 40% too narrow, by our tests, and can be under half the real one."]}, "run_times": {"this_property": ["r²SCAN+rVV10 single point, 5 runs (3 atoms, 864 k-points): 66 to 91 s each on 4 vCPUs, summing to 6.4 min.", "r²SCAN+rVV10 single point, 22 runs: from 25 s (6 atoms, 432 k-points) to 2.3 min (12 atoms, 216 k-points) on 16 vCPUs, summing to 31 min.", "r²SCAN DFPT permittivity and Born charges with their ground state (3 atoms, 243 k-points, 864-point k-mesh for the field's response in a reduced basis): 4.0 min on 4 vCPUs (Intel Xeon).", "phonopy, phonon spectrum and thermal properties from given force constants (3 atoms): 1 s on 4 vCPUs (AMD EPYC).", "phonopy, phonon density of states from given force constants (3 atoms): 1 s on 4 vCPUs (AMD EPYC).", "phonopy, phonon dispersion from given force constants (3 atoms): 1 s on 4 vCPUs (AMD EPYC).", "Together these used 9.0 vCPU-hours."]}}